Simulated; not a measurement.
{"formula": "MnTi2O5", "space_group": "C2/c", "property": "magnetic ground state among collinear orders", "method": {"name": "r²SCAN+U (U = 1.7 eV on Mn and 1.4 eV on Ti)", "program": "dft", "known_error": "On oxides and halides with a U in our tests, it told rightly whether a magnet has a net moment or is an antiferromagnet in 158 of 184, missed measured ordered moments by 0.3 μB on average, and gave an order to 10 of 11 that really have none. Its competing phases and elements may have used one too. Put on one zero, their energies agreed within 0.13 meV per atom in nine of ten, but about one magnetic run in fifty ended in another state."}, "notes": ["The moments are spins alone, and a site's is that within a sphere whose radius is about 0.4 of its atom's shortest bond.", "In our tests on oxides of divalent Mn or Ni, the gap in r²SCAN with a U was mostly too narrow, by up to 1.8 eV."], "caution": "Some of these results are doubtful; see the notes after them.", "values": {"magnetic_order": "antiferromagnetic", "kind_of_order_is_decided_in_this_method": true, "net_moment_μB_per_formula_unit": 0.0, "site_moments_μB": {"Mn": [4.18, -4.18], "Ti": [0.03, -0.03]}, "list_of_orders": [{"order": "the ground state's order (spins opposed in all of the Mn–Mn pairs at 3.54 Å, none at 5.30 Å, none at 5.67 Å and all at 5.70 Å)", "energy_meV_per_magnetic_atom": -12.1}, {"order": "spins opposed in all of the Mn–Mn pairs at 3.54 Å, none at 5.30 Å, all at 5.67 Å and none at 5.70 Å", "energy_meV_per_magnetic_atom": -11.0}, {"order": "spins opposed in all of the Mn–Mn pairs at 3.54 Å, all at 5.30 Å, half at 5.67 Å and half at 5.70 Å", "energy_meV_per_magnetic_atom": -9.6}, {"order": "spins opposed in half of the Mn–Mn pairs at 3.54 Å, none at 5.30 Å, none at 5.67 Å and half at 5.70 Å", "energy_meV_per_magnetic_atom": -6.2}, {"order": "parallel spins", "energy_meV_per_magnetic_atom": 0}]}, "structure": {"cell": {"a": 10.017, "b": 5.297, "c": 7.09, "beta": 110.13}, "sites": [["Mn", "4a", 0, 0, 0], ["Ti", "8f", 0.1337, 0.4863, 0.2178], ["O", "4e", 0, 0.2264, 0.25], ["O", "8f", 0.0866, 0.362, 0.9434], ["O", "8f", 0.1984, 0.1801, 0.6704]], "relaxed_in": "r²SCAN+U (U = 1.7 eV on Mn and 1.4 eV on Ti)", "starting_structure": "a calculated one from the Open Quantum Materials Database"}, "ground_state": {"method": "r²SCAN+U", "program": "dft", "energy_above_hull_meV_per_atom": 35}, "notes_on_the_results": {"notes": ["By their coarse meshes of k-points, the list's energies can be several meV off.", "Another structure of this formula, one built by analogy in space group Cmcm, lies 19 meV per atom below the crystal.", "Spins are opposed in all of the Mn–Mn pairs at 3.54 Å. The spins form alternating (001) layers, 3.3 Å apart.", "This is the lowest state found from nine collinear starts. The list's distances and energies, per Mn, are from rougher runs with fewer k-points, on the structure relaxed from parallel spins. With the full k-points, and relaxed only where that promised a gain, this state lies 12.1 meV per Mn below parallel spins. Relaxing this order promised next to no gain, so its structure is the one to which the parallel start relaxed. The list leaves out further states, from −5.9 up."]}}